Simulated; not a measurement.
{"formula": "BaCuP2O7", "space_group": "P-1", "property": "relaxed structure and formation energy", "method": {"name": "r²SCAN", "program": "dft", "known_error": "On oxides and halides in our tests, it missed measured formation enthalpies by 0.07 eV per atom and volumes by 1% on average. Its competing phases and elements may have used any of our builds. Put on one zero, their energies agreed within 0.13 meV per atom in nine of ten, but about one magnetic run in fifty ended in another state."}, "notes": ["A learned potential took the relaxation's first steps, and DFT finished it. No distortion of lower symmetry was looked for, except any that an order of spins or orbitals brings, so the crystal may be unstable against one.", "The hull is built from a list of measured and predicted phases of these elements, in the same method. Most of those were relaxed by a learned potential and then loosely by DFT, which in a few left the potential's cell as it was.", "In our tests the cohesive energies of 22 transition metals missed by 0.4 eV per atom on average, and a compound carries its elements' errors in proportion.", "A label such as P1 counts that element's sites, in the structure's order.", "The formation energy is relative to bcc Ba, fcc Cu, black P (measured enthalpies usually start from red P or else from white P, which lies higher) and O₂ molecules.", "Our list of phases has no other structure of this formula, so none was compared.", "Its gap is called direct or indirect in the zone of the magnetic cell, which is twice as large as the crystal's primitive cell and folds its bands.", "r²SCAN can choose the wrong magnetic order, or give one to a crystal that really has none."], "caution": "Some of these results are doubtful; see the notes after them.", "values": {"formation_energy_eV_per_atom": -2.443, "energy_above_hull_meV_per_atom": 0, "cohesive_energy_eV_per_atom": 5.41, "band_gap_eV": 1.83, "gap_is_direct": false, "least_direct_gap_eV": 1.85, "density_g_per_cm3": 4.36, "volume_Å3_per_atom": 12.97, "magnetic_order": "antiferromagnetic", "kind_of_order_is_decided_in_this_method": true, "net_moment_μB_per_formula_unit": 0.0, "dimensions_of_bonding": 3, "is_polar": false, "nearest_neighbours_Å": {"P–O": 1.49, "Cu–O": 1.94, "Ba–O": 2.7}, "neighbours": {"Ba": "10 O at 2.70 to 3.17 Å [2 more O at 3.67 to 3.69 Å]", "Cu": "5 O (4 at 1.94 to 2.00 and 1 at 2.34 Å) [CuO₅ square pyramid]", "P1 and P2": "4 O at 1.49 to 1.62 Å", "O1": "1 P at 1.54 Å, 1 Cu at 1.98 Å (P–O–Cu 123°) and 2 Ba at 2.82 and 3.01 Å", "O2": "1 P at 1.55 Å, 2 Cu at 2.00 and 2.34 Å and 1 Ba at 2.88 Å", "O3": "1 P at 1.49 Å and 2 Ba at 2.70 and 3.17 Å", "O4": "2 P at 1.61 and 1.62 Å (122° apart)", "O5": "1 P at 1.51 Å and 3 Ba (1 at 2.80, 1 at 2.82 and 1 at 2.87 Å)", "O6 and O7": "1 P at 1.53 Å, 1 Cu at 1.94 to 1.96 Å (P–O–Cu 127 to 128°) and 1 Ba at 2.77 to 2.97 Å"}, "shortest_distances_of_other_pairs_Å": {"Cu–Cu": 3.34, "Ba–P": 3.44, "Ba–Cu": 3.85}, "lowest_mixture_of_other_formulas": [{"formula": "Ba2P2O7", "space_group": "Pnma", "share_of_atoms": 0.5, "formation_energy_eV_per_atom": -3.018, "structure_is_from": "the Materials Project"}, {"formula": "Cu2P2O7", "space_group": "C2/c", "share_of_atoms": 0.5, "formation_energy_eV_per_atom": -1.811, "structure_is_from": "the Materials Project"}], "energy_above_that_mixture_meV_per_atom": -28}, "measured": ["Measured at an unlisted temperature: a = 5.231 Å, b = 7.353 Å, c = 7.578 Å, α = 103.00°, β = 90.83° and γ = 95.58° (Acta Crystallographica C 47, 2294, 1991; COD 2020368). The relaxed volume is 1.0% larger. In the measured cell, the relaxed fractional coordinates put every atom within 0.06 Å of its measured place.", "The measured Néel temperature is about 0.8 K, by nuclear magnetic resonance, on a polycrystal (Nath et al., arXiv:cond-mat/0408530, 2004).", "Measured: volume 12.84 Å³/atom (diffraction)."], "structure": {"cell": {"a": 5.225, "b": 7.424, "c": 7.598, "alpha": 103.07, "beta": 91.39, "gamma": 95.76}, "sites": [["Ba", "2i", 0.1943, 0.2764, 0.4267], ["Cu", "2i", 0.18, 0.1441, 0.9017], ["P", "2i", 0.2886, 0.6885, 0.902], ["P", "2i", 0.3108, 0.7662, 0.283], ["O", "2i", 0.0874, 0.888, 0.295], ["O", "2i", 0.0911, 0.8326, 0.9163], ["O", "2i", 0.2183, 0.5234, 0.75], ["O", "2i", 0.274, 0.6205, 0.0898], ["O", "2i", 0.2986, 0.6563, 0.4275], ["O", "2i", 0.4279, 0.1189, 0.711], ["O", "2i", 0.4365, 0.2191, 0.1012]], "relaxed_in": "r²SCAN", "before_relaxation": {"source": "a measured one from the Crystallography Open Database", "space_group": "P-1", "cell": {"a": 5.231, "b": 7.353, "c": 7.578, "alpha": 103, "beta": 90.83, "gamma": 95.58}, "sites": [["Ba", "2i", 0.2023, 0.2759, 0.4264], ["Cu", "2i", 0.1848, 0.1418, 0.901], ["P", "2i", 0.2883, 0.687, 0.9029], ["P", "2i", 0.3046, 0.7673, 0.2849], ["O", "2i", 0.0814, 0.8892, 0.2956], ["O", "2i", 0.0877, 0.8276, 0.9117], ["O", "2i", 0.2258, 0.5198, 0.7527], ["O", "2i", 0.2692, 0.6206, 0.0921], ["O", "2i", 0.2903, 0.6567, 0.4286], ["O", "2i", 0.4367, 0.1153, 0.7099], ["O", "2i", 0.4394, 0.2177, 0.0991]]}}, "notes_on_the_results": {"notes": ["Through its 10 O, Ba shares a face with 1 Ba, edges with 2 Ba, 3 Cu and 3 P, and corners with 2 Ba and 4 P. Through its 5 O, Cu shares edges with 3 Ba and 1 Cu, and corners with 5 P. Through its 4 O, P1 shares an edge with 1 Ba, and corners with 2 Ba, 3 Cu and 1 P (P–O–P 122°). Through its 4 O, P2 shares edges with 2 Ba, and corners with 2 Ba, 2 Cu and 1 P (P–O–P 122°).", "The relaxed crystal is itself among the listed phases, one from the Materials Project, and the Materials Project or the COD lists a sample in its space group.", "Without a U, the gap in r²SCAN of a compound with moments on an open d shell can be several times too narrow."]}, "run_times": {"relaxation_and_ground_state": ["The learned potential PET-MAD, first guess at the structure, which DFT may not use (22 atoms): 15 s on 4 vCPUs (AMD EPYC).", "r²SCAN single point, 25 runs (spin-polarised): from 7 s (22 atoms, 36 k-points, light settings) to 29 s (44 atoms, 72 k-points) on 16 vCPUs (AMD EPYC), summing to 6.0 min.", "r²SCAN single point (22 atoms, 36 k-points, light settings): 14 s on 4 vCPUs (AMD EPYC).", "r²SCAN relaxation (22 atoms, 36 k-points, spin-polarised, 8 steps): 21 s on 16 vCPUs (AMD EPYC).", "r²SCAN single point with band energies, 2 runs (44 atoms, 72 k-points, spin-polarised): 51 s (bands at 59 k-points) and 88 s (bands at 78 k-points) on 16 vCPUs (AMD EPYC).", "Together these used 2.3 vCPU-hours."]}}